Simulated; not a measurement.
{"formula": "BaPtIn5", "space_group": "P4/mmm", "property": "Bader charges", "method": {"name": "r²SCAN, with Bader's analysis of the density", "program": "our DFT code", "known_error": "In our tests on over 100 crystals, our DFT code's and VASP's mean charges of an element differed by 0.01 e in the median, and by about 0.3 e at most, in perchlorates, where our DFT code's match a calculation with all the electrons."}, "notes": ["Sites are numbered by element in the order of the structure's list, and are given only where an element's atoms differ by 0.05 e or more.", "A Bader charge is not an oxidation state: in a salt it's usually smaller, and in an alloy it also counts how the atoms share the space.", "Our own script averages the atoms' charges, and gives any maximum of the density on a bond between two like atoms of a non-metal or metalloid to those atoms.", "Electrons between the atoms, as in an electride, count as an atom's unless the density has a maximum there.", "The values leave out spin–orbit coupling."], "values": {"mean_charges_e": {"Ba": 1.03, "Pt": -1.31, "In": 0.06}, "charges_of_unlike_sites_e": {"In1": -0.32, "In2": 0.15}, "mean_basin_volumes_Å3": {"Ba": 25.2, "Pt": 26.5, "In": 26.5}}, "structure": {"cell": {"a": 4.852, "c": 7.828}, "sites": [["Ba", "1a", 0, 0, 0], ["Pt", "1b", 0, 0, 0.5], ["In", "1c", 0.5, 0.5, 0], ["In", "4i", 0, 0.5, 0.3102]], "relaxed_in": "r²SCAN", "starting_structure": "a calculated one from the Alexandria database"}, "ground_state": {"method": "r²SCAN", "program": "our DFT code", "energy_above_hull_meV_per_atom": 106, "magnetic_order": "none"}, "run_times": {"this_property": ["Our DFT code, r²SCAN single point with Bader charges (7 atoms, 500 k-points): 20 s on 4 vCPUs (Intel Xeon)."]}}